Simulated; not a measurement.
{"formula": "P3N5", "space_group": "C2/c", "property": "Seebeck coefficient against doping and temperature", "of": {"carriers": "electrons"}, "method": {"name": "Boltzmann equation at a constant relaxation time, on r²SCAN's bands with spin–orbit coupling", "program": "The DFT code and BoltzTraP2 26.3.1", "known_error": "In our only tests with gaps over 1 eV in r²SCAN, on three oxides and TiCoSb, whose gaps reach 2.2 eV, it fell short of all 14 measured coefficients, typically by a third. Our checks add no k-points between the lines that a note describes, so a value can occasionally be off by several times what they show, above all where many bands cross near an edge, as in a supercell."}, "notes": ["Each mass is that of one parabolic band with as many electrons and the same conductivity or Seebeck coefficient.", "While one sign of carrier conducts, the coefficient depends on how the relaxation time changes with energy, and not on its length. The second set of values has scattering in proportion to the density of states, which in doped crystals missed measurements by more, nearly always falling short, and sometimes had the wrong sign.", "The highest power factor is sought among the dopings of 10¹⁷ to 10²¹ per cm³ that give the coefficient the carriers' own sign, and leave the Fermi level within 0.5 eV of the gap.", "Doping only moves the Fermi level in the static crystal's bands, which is crude at 10²¹ per cm³. Phonon drag and polarons are left out, and whether the crystal can be so doped or so heated isn't calculated.", "The remaining notes are on the crystal's structure and ground state.", "A measured crystal that otherwise matches it is reported with a distortion to a lower symmetry, which the calculated one lacks.", "The gap in r²SCAN is typically 20 to 30% too narrow, by our tests."], "caution": "Some of these results are doubtful; see the notes after them.", "structure": {"cell": {"a": 8.132, "b": 5.863, "c": 9.182, "beta": 115.73}, "sites": [["P", "4e", 0, 0.4825, 0.25], ["P", "8f", 0.134, 0.204, 0.0551], ["N", "4a", 0, 0, 0], ["N", "8f", 0.1315, 0.3612, 0.1914], ["N", "8f", 0.1448, 0.3554, 0.9001]], "relaxed_in": "r²SCAN", "starting_structure": "a calculated one from the Materials Project"}, "values": {"net_doping_per_cm3": [1e+18, 1e+19, 1e+20, 1e+21], "seebeck_coefficient_microvolt_per_K": {"300 K": [-612, -415, -223, null], "600 K": [-688, -490, -292, null], "900 K": [-725, -526, -328, null]}, "seebeck_coefficient_with_scattering_by_density_of_states_microvolt_per_K": {"300 K": [-564, -368, -186, null], "600 K": [-664, -466, -273, null], "900 K": [-708, -509, -312, null]}, "seebeck_coefficient_by_axis_microvolt_per_K": {"best conducting": {"300 K": [-616, -418, -226, -60], "600 K": [-690, -492, -294, -105], "900 K": [-726, -528, -329, null]}, "second": {"300 K": [-614, -416, -225, null], "600 K": [-689, -491, -294, null], "900 K": [null, null, null, null]}, "third": {"300 K": [-550, -352, -158, null], "600 K": [null, null, null, null], "900 K": [null, null, null, null]}}, "conductivity_over_relaxation_time_1e18_per_ohm_m_s": {"300 K": [0.029, 0.29, 2.9, 27], "600 K": [0.028, 0.28, 2.8, null], "900 K": [null, null, null, null]}, "conductivity_over_relaxation_time_by_axis_1e18_per_ohm_m_s": {"best conducting": {"300 K": [0.055, 0.55, 5.5, 53], "600 K": [0.054, 0.54, 5.4, 52], "900 K": [0.052, 0.52, 5.2, null]}, "second": {"300 K": [0.029, 0.29, 2.9, 28], "600 K": [0.028, 0.28, 2.8, null], "900 K": [null, null, null, null]}, "third": {"300 K": [0.0036, 0.036, 0.3, null], "600 K": [null, null, null, null], "900 K": [null, null, null, null]}}, "fermi_level_above_the_conduction_band_bottom_eV": {"300 K": [-0.12, -0.06, 0.01, 0.14], "600 K": [-0.29, -0.17, -0.05, 0.14], "900 K": [-0.48, -0.3, -0.12, 0.12]}, "conductivity_mass_in_electron_masses": {"300 K": [0.96, 0.96, 0.97, 1.0], "600 K": [1.0, 1.0, 1.0, null], "900 K": [null, null, null, null]}, "seebeck_mass_in_electron_masses": {"300 K": [2.5, 2.5, 2.5, null], "600 K": [2.3, 2.3, 2.2, null], "900 K": [2.0, 2.0, 2.0, null]}, "highest_power_factor_over_relaxation_time_1e10_W_per_m_K2_s": {"300 K": null, "600 K": null, "900 K": null}, "doping_at_that_power_factor_per_cm3": {"300 K": null, "600 K": null, "900 K": null}, "seebeck_coefficient_at_that_power_factor_microvolt_per_K": {"300 K": null, "600 K": null, "900 K": null}, "gap_of_these_bands_eV": 4.15}, "ground_state": {"method": "r²SCAN", "program": "dft", "energy_above_hull_meV_per_atom": 0, "magnetic_order": "none"}, "notes_on_the_results": {"notes": ["The bands have a gap of 4.15 eV, against a gap of 4.15 eV without spin–orbit coupling.", "Within 0.3 eV of their bottom, the conduction bands have minima at the zone-boundary point k = (0.5, 0.5, 0) (2 valleys). Here k is in the reciprocal axes of the conventional cell. Valleys with a barrier of under 15 meV between them count as one. Where two bands cross, the interpolation can make the crossing look like a valley.", "The sums count the calculated bands' states within 1.2 eV of the band edges, with BoltzTraP2's limit on the Fermi function's argument (fd._FD_XMAX) set to 60. For the second set, our script finds the mean squared velocity at each energy in bins of 0.005 meV, on up to eight randomly shifted k-meshes.", "BoltzTraP2 interpolated the bands from 3,720 k-points that symmetry leaves distinct, and misses further points near the edges by about 1 meV. The crystal's lattice planes lie up to 8.3 Å apart, so each k-point near a band edge was put on a line of 16 across the zone, at right angles to those planes. As a check, the sums were repeated with lines of half as many, and with a Fourier series that is smoother from one line to the next, each time with other random shifts. That changes the given tables of Seebeck coefficients and conductivities by 5% or less, with a coefficient's size taken as at least 86 μV/K and at most 500. Any that it changes by over 5%, or doesn't give, is null, as is an axis's coefficient wherever its conductivity is. So is any mass or power factor that rests on one, or itself changes by over 10%, or whose best doping isn't settled.", "The values without an axis are for grains of all orientations side by side. In so low a symmetry the axes are the conductivity's principal ones, which are found anew at each doping and temperature. It can conduct under 5% as well along the third as it does at best, so the coefficient there is of little use."]}, "run_times": {"this_property": ["r²SCAN+SOC single point with band energies, 3 runs (16 atoms, 50 k-points): from 16 s (bands at 57 k-points) to 51 s (bands at 269 k-points) on 16 vCPUs (AMD EPYC), summing to 1.8 min.", "r²SCAN+SOC single point with band energies, 13 runs (16 atoms, 50 k-points): from 30 s to 59 s (both of those: bands at 248 k-points) on 16 vCPUs (Intel Xeon), summing to 9.1 min.", "BoltzTraP2, band interpolation and Boltzmann transport, 3 runs (16 atoms, 7 bands): from 35 s (1,864 irreducible k-points) to 86 s (3,720 irreducible k-points) on 4 vCPUs, summing to 3.2 min.", "BoltzTraP2, band interpolation and search for valleys (16 atoms, 7 bands, 506 irreducible k-points): 4 s on 4 vCPUs (AMD EPYC).", "Together these used 3.1 vCPU-hours."]}}